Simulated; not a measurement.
{"formula": "SrMgF4", "space_group": "Cmc2_1", "property": "point defect", "of": {"defect": "O on F's site", "site": ["F", "4a", 0, 0.0844, 0.5743]}, "method": {"name": "r²SCAN supercell at one k-point, searched from several starting structures in PBEsol, relaxed in VASP, given its energies by single points in our DFT code, corrected for its size, and set against HSE06's band edges", "program": "VASP 6.6.1 for the supercells' structures, with our DFT code for their energies, our DFT code for the band edges and the permittivity, and pydefect 0.10.1 for the correction", "known_error": "Twenty-four acceptors' levels were 0.26 eV from measured ones on average, and mostly too deep; formation energies were 0.5 eV off for Schottky and Frenkel pairs, nearly all in halides, and a like calculation of neutral oxygen vacancies was 0.8 eV off. All those tests but the oxygen vacancies' had VASP's energies for the supercells, and not our DFT code's. The cells weren't relaxed again in our DFT code, which would usually change the energies only slightly. A capture's relaxation and emission peak are more sensitive to that."}, "notes": ["The remaining notes are on the crystal's structure and ground state.", "The gap of a halide in r²SCAN is typically 25 to 35% too narrow, by our tests."], "caution": "Some of these results are doubtful; see the notes after them.", "values": {"host_band_gap_eV": 9.12, "stable_charges": [2, 1, 0, -1], "further_charges_may_be_stable": true, "transition_levels": [{"charges": "+2/+1", "above_valence_band_eV": 1.14, "below_conduction_band_eV": 7.99}, {"charges": "+1/0", "above_valence_band_eV": 2.1, "below_conduction_band_eV": 7.03}, {"charges": "0/-1", "above_valence_band_eV": 4.37, "below_conduction_band_eV": 4.75}], "formation_energy_with_fermi_level_at_valence_band_top_eV": {"+2": -1.42, "+1": null, "0": 1.81, "-1": 6.18}, "formation_energy_with_fermi_level_in_mid_gap_eV": 1.62, "growth_for_these_energies": {"favours_the_defect": "most", "chemical_potentials_from_elements_at_0_K_eV": {"O": -1.1, "F": -3.33}, "in_equilibrium_with": ["the phases into which the crystal would decompose, in its place", "O₂ gas at 1000 K and 1 bar", "solid MgF₂ from the Materials Project", "solid MgO from the Materials Project"]}, "unpaired_electrons": {"+2": 1, "+1": null, "0": 1, "-1": 0}, "capture_of_a_carrier": {"charge_before": 0, "captures": "electron", "zero_phonon_line_eV": 4.75, "relaxation_energy_eV": 2.05, "mean_phonon_energy_meV": 44, "huang_rhys_factor": 46.4, "classical_barrier_to_nonradiative_capture_eV": 0.89, "emission_peak_if_radiative_eV": 2.7, "emission_width_at_300_K_eV": 0.85}}, "structure": {"cell": {"a": 3.942, "b": 14.403, "c": 5.61}, "sites": [["Sr", "4a", 0, 0.1578, 0], ["Mg", "4a", 0, 0.4156, 0.0532], ["F", "4a", 0, 0.0844, 0.5743], ["F", "4a", 0, 0.2984, 0.2457], ["F", "4a", 0, 0.3384, 0.7684], ["F", "4a", 0, 0.4659, 0.3888]], "relaxed_in": "r²SCAN", "starting_structure": "a measured one from the Crystallography Open Database"}, "ground_state": {"method": "r²SCAN", "program": "our DFT code", "energy_above_hull_meV_per_atom": 18, "magnetic_order": "none"}, "notes_on_the_results": {"notes": ["Charges from +3 to −1 were calculated, in a supercell of 72 atoms whose images lie 10.9 Å apart. There, at one mean-value k-point, away from Γ, VASP relaxed 20 defect structures with PBEsol, and then, with r²SCAN, the best at each charge that the defect held. A relaxation stops, often at its first step in the second functional, once it is predicted to gain under 4 meV more in the first or 8 meV in the second, and that gain is counted. One that runs out of steps may have up to 50 meV left. The size correction (after Kumagai and Oba) uses a static permittivity of 6.8 to 16.4 by axis. Of three sites it is on the one that is lowest at a charge of −1, by 0.11 and 0.21 eV in PBEsol. Its other charges were started only there, and on another site its levels may differ. Of the four sites that F has, only three were calculated.", "Aligned by the mean electrostatic potential, HSE06's valence-band top lies 1.08 eV below r²SCAN's, and its conduction-band bottom 0.30 eV above r²SCAN's, whose gap is 7.75 eV with the supercell's settings. Unless it is said below, a deep level stays put while those edges move, so its depth changes by that edge's shift.", "The formation energies and levels are from single points in our DFT code with r²SCAN, at the same k-point, on the structures that VASP relaxed: the perfect cell's and the defect's at charges of +3, +2, +1, 0 and −1. The elements' energies are our DFT code's too, as the chemical potentials are. The structures, the spins, the orbitals that decide which states count and the relaxation that follows a capture are VASP's. So are r²SCAN's own gap and band edges above, and the energy by which the perfect crystal traps a carrier, which therefore compares only roughly with the energies here.", "It isn't clear whether one of its orbitals shifts with a band edge from r²SCAN to HSE06, which leaves its level (+3/+2) unsettled.", "At a charge of −1, it has 2 Mg at 1.97 Å and 2 Sr at 2.67 to 2.69 Å, where F had 2 Mg at 1.97 Å and 1 Sr at 2.61 Å, and lies 0.3 Å off the site. At a charge of 0, with one unpaired electron and 92% of the atoms' spin on one O, it has 2 Mg at 2.02 Å and 1 Sr at 2.73 Å, where F had 2 Mg at 1.97 Å and 1 Sr at 2.61 Å. At a charge of +1, it has 1 F at 1.50 Å, 2 Mg at 2.07 Å and 1 Sr at 2.72 Å, where F had 2 Mg at 1.97 Å and 1 Sr at 2.61 Å, and one F atom has moved 1.7 Å towards the defect's site. At a charge of +2, with one unpaired electron and 68% of the atoms' spin on one O, it has 1 F at 1.41 Å, where F had 2 Mg at 1.97 Å and 1 Sr at 2.61 Å (of which 1 Sr is now 3.06 Å away and 2 Mg are now 2.20 Å away), and one F atom has moved 1.8 Å towards the defect's site. At a charge of +3, it has 1 F at 1.40 Å and 2 Mg at 2.14 Å, where F had 2 Mg at 1.97 Å and 1 Sr at 2.61 Å (of which 1 Sr is now 2.99 Å away), and one F atom has moved 1.6 Å towards the defect's site.", "These energies put the crystal 18 meV per atom above its competing phases of other formulas, which is within the functional's error, so it is taken as level with them, which narrows the chemical potentials' range or fixes them.", "At a charge of 0 the defect can capture an electron from the conduction-band bottom, which frees 4.75 eV. The atoms then move, by 7.7 amu^½ Å in mass-weighted distance, and give 2.05 eV to phonons, so the emission peaks at 2.70 eV. Of that relaxation, 0.81 eV is the correction for the cell's size, mostly for the ions' polarisation beyond it. The motion and its forces are only those within the cell. By the forces that set off that motion, the phonons' mean energy is 44 meV, and so the Huang–Rhys factor is 46. That makes the band 0.71 eV wide at half its height in the cold, and 0.85 eV at 300 K. The two states' parabolas cross 0.89 eV up, which is the classical barrier to capture without light. Any error in HSE06's gap passes into these energies. Stiff modes rule the phonons' mean energy, so the Huang–Rhys factor is a lower bound. In our tests in GaN, this method's emission peaks were 0.15 to 0.9 eV too low.", "At a charge of +3 at least one starting structure didn't settle, or rearranged the whole cell, and is left out.", "The energy at a charge of +3 turns on whether one of its orbitals shifts with a band edge from r²SCAN to HSE06, so neither that nor its levels are settled. Whether a charge more positive than +2 is stable isn't known, since that turns on an energy that this method can't give.", "F₂ and O₂ are taken as no richer than at 1000 K and 1 bar, and all else is at 0 K. With the Fermi level near enough to the valence-band top, or less than 2.94 eV below the conduction-band bottom, its energy is below zero, so it would form until it had pushed the Fermi level back.", "By this method, the last hole at a charge of +2 and +1 is bound hardly more deeply, if at all, than one that traps itself in the perfect crystal, which gains 2.20 eV with its self-interaction avoided. So it may belong or pass to the host, and those charges may not be stable. Only the nearest neighbours are listed, so longer bonds may be left out. HSE06 often makes so wide a gap too narrow, by a few tenths of an eV or, in the widest, by over 2 eV, so levels may lie further from one edge or both than is given, and one just inside the true gap may be missed. The edges' error also passes into the formation energies of charged states, and of those with a shallow or localised carrier.", "Another form of this crystal is 2 meV per atom lower, so this one may be unstable to a distortion that this supercell can't hold.", "With two or more holes, this defect may have a lower structure than the search found, since the atoms around it can then bond or move in more ways than were tried. So the values that this is likeliest to change aren't given, and the others are for the structures that were found."]}, "run_times": {"this_property": ["Our DFT code, r²SCAN single point, 7 runs: from 10 s (12 atoms, 60 k-points) to 80 s (72 atoms, 1 k-point, spin-polarised, charged cell) on 4 vCPUs, summing to 4.6 min.", "Our DFT code, HSE06 single point with band energies (12 atoms, 36 k-points, bands at 3 k-points): 34 s on 16 vCPUs (AMD EPYC).", "Our DFT code, r²SCAN single point with band energies (12 atoms, 144 k-points, bands at 4 k-points): 12 s on 4 vCPUs (AMD EPYC).", "Our DFT code, r²SCAN DFPT Γ-point phonons, permittivity and Born charges with their ground state (12 atoms, 60 k-points, further k-points of its own for the field's response): 22 s on 16 vCPUs (AMD EPYC).", "pydefect, finite-size charge corrections, 23 runs: 2 to 3 s each on 4 vCPUs, summing to 50 s.", "Its runs, timed or not, include those on the perfect crystal, and any on an element, but not those behind its hull of competing phases."]}}